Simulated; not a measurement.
{"formula": "BiSnF5", "space_group": "Cm", "property": "Mössbauer parameters", "of": {"nucleus": "119Sn"}, "method": {"name": "r²SCAN", "program": "dft", "known_error": "In our tests its isomer shifts missed 27 measured ones by 0.12 mm/s on average, and its splittings were typically a quarter off, and too large for tin(II)."}, "notes": ["The parameters are for atoms at rest. Velocities are for the γ ray of 23.87 keV. The splitting has the sign of eQVzz, for the excited level's tabulated quadrupole moment Q of −132 mb (Stone, IAEA, INDC(NDS)-0833, 2021).", "The isomer shift is against CaSnO₃ or SnO₂, from the density at the nucleus by a straight line that is fitted to the measured shifts of 27 sites. How well it ranks similar crystals hasn't been tested.", "Spin–orbit coupling is left out, which can move the gradients at and beside Bi and Sn. In our tests it moved some heavy elements' by next to nothing, and Bi's in Bi₂Se₃ by over half.", "The remaining notes are on the crystal's structure and ground state.", "Without spin–orbit coupling, the gap in r²SCAN of a compound of Pb, Bi or Po can be far wider than the real one, as it is in PbTe and Bi₂Te₃.", "With spin–orbit coupling a gap in r²SCAN is usually too narrow, so it needn't be nearer the real one than the gap without."], "structure": {"cell": {"a": 7.909, "b": 3.826, "c": 7.828, "beta": 113.34}, "sites": [["Bi", "2a", 0, 0, 0], ["Sn", "2a", 0.3661, 0, 0.4793], ["F", "2a", 0.0601, 0, 0.3062], ["F", "2a", 0.2724, 0, 0.9838], ["F", "2a", 0.4879, 0, 0.7815], ["F", "2a", 0.6512, 0, 0.1352], ["F", "2a", 0.7818, 0, 0.5717]], "relaxed_in": "r²SCAN", "starting_structure": "a calculated one from the Alexandria database"}, "values": {"sites": {"Sn": {"isomer_shift_mm_per_s": 3.89, "quadrupole_splitting_mm_per_s": 0.76, "Vzz_1e21_V_per_m2": -9.13, "asymmetry": 0.16, "Vzz_axis": "at 41° to its shortest bond (to F)"}}}, "ground_state": {"method": "r²SCAN", "program": "dft", "energy_above_hull_meV_per_atom": 67, "magnetic_order": "none"}, "notes_on_the_results": {"notes": ["By Löwdin's projections, Sn's valence shell holds 1.83 s and 1.04 p electrons, of which the p orbital along the axis of Vzz holds 0.41 electrons, and the two across it 0.32 each on average. These counts move charge from anions to cations, so they compare only between sites with like neighbours, and to about 0.03 electron. In our tests an imbalance of under 0.2 electron followed the gradient poorly. In a few test crystals an s electron was worth about +3.6 mm/s of shift, and a p electron −0.4."]}, "run_times": {"this_property": ["r²SCAN single point with electric field gradients (7 atoms, 400 k-points): 18 s on 4 vCPUs (AMD EPYC).", "r²SCAN single point (7 atoms, 400 k-points): 24 s on 4 vCPUs (AMD EPYC).", "Together these used 2.8 vCPU-minutes."]}}